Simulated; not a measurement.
{"formula": "Ca3Ge2Si2", "space_group": "C2/m", "property": "relaxed structure and formation energy", "method": {"name": "r²SCAN", "program": "dft", "known_error": "On alloys and other crystals with few anions or none in our tests, it missed measured formation enthalpies by 0.05 eV per atom and volumes by 1.5% on average. Its competing phases and elements may have used any of our builds. Put on one zero, their energies agreed within 0.13 meV per atom in nine of ten, but about one magnetic run in fifty ended in another state."}, "notes": ["A learned potential took the relaxation's first steps, and DFT finished it. No distortion of lower symmetry was looked for, except any that an order of spins or orbitals brings, so the crystal may be unstable against one.", "The hull is built from a list of measured and predicted phases of these elements, in the same method. Most of those were relaxed by a learned potential and then loosely by DFT, which in a few left the potential's cell as it was.", "The states at the Fermi level are averaged over about 0.1 eV.", "A label such as Ca1 counts that element's sites, in the structure's order.", "The formation energy is relative to fcc Ca, diamond Ge and diamond Si.", "Our list of phases has no other structure of this formula, so none was compared."], "structure": {"cell": {"a": 10.788, "b": 4.414, "c": 7.601, "beta": 116.36}, "sites": [["Ca", "2a", 0, 0, 0], ["Ca", "4i", 0.1785, 0, 0.633], ["Ge", "4i", 0.4749, 0, 0.6587], ["Si", "4i", 0.3015, 0, 0.0665]], "relaxed_in": "r²SCAN", "before_relaxation": {"source": "a calculated one from the Alexandria database", "space_group": "C2/m", "cell": {"a": 10.831, "b": 4.474, "c": 7.572, "beta": 116.08}, "sites": [["Ca", "2a", 0, 0, 0], ["Ca", "4i", 0.1786, 0, 0.633], ["Ge", "4i", 0.4747, 0, 0.6591], ["Si", "4i", 0.2985, 0, 0.0662]]}}, "values": {"formation_energy_eV_per_atom": -0.577, "energy_above_hull_meV_per_atom": 40, "cohesive_energy_eV_per_atom": 3.91, "band_gap_eV": 0.0, "states_at_fermi_level_per_eV_per_atom": 0.25, "unenhanced_sommerfeld_coefficient_mJ_per_K2_per_mol_of_atoms": 0.58, "density_g_per_cm3": 3.29, "volume_Å3_per_atom": 23.16, "magnetic_order": "none", "dimensions_of_bonding": 3, "is_polar": false, "nearest_neighbours_Å": {"Ge–Si": 2.39, "Ca–Si": 2.96}, "neighbours": {"Ca1": "6 Si (2 at 3.06 and 4 at 3.27 Å) and 4 Ge at 3.32 Å", "Ca2": "3 Si (1 at 2.96 and 2 at 3.11 Å), 5 Ge (2 at 3.04, 1 at 3.12 and 2 at 3.18 Å) and 3 Ca (1 at 3.46 and 2 at 3.76 Å)", "Ge": "1 Si at 2.39 Å, 1 Ge at 2.70 Å (Si–Ge–Ge 105°) and 7 Ca at 3.04 to 3.32 Å", "Si": "1 Ge at 2.39 Å, 2 Si at 2.48 Å and 6 Ca at 2.96 to 3.27 Å"}, "lowest_mixture_of_other_formulas": [{"formula": "CaGe", "space_group": "Cmcm", "share_of_atoms": 0.571, "formation_energy_eV_per_atom": -0.757, "structure_is_from": "the Materials Project"}, {"formula": "CaSi2", "space_group": "R-3m", "share_of_atoms": 0.429, "formation_energy_eV_per_atom": -0.431, "structure_is_from": "the Materials Project"}], "energy_above_that_mixture_meV_per_atom": 40}, "notes_on_the_results": {"notes": ["The relaxed crystal is itself among the listed phases, one from Alexandria.", "No moments survive from a start with parallel spins.", "Its electrons could fill whole bands, but these overlap the next by at least 1.13 eV."]}, "run_times": {"relaxation_and_ground_state": ["The learned potential PET-MAD, first guess at the structure, which DFT may not use (7 atoms): 12 s on 4 vCPUs (AMD EPYC).", "r²SCAN single point, 4 runs (7 atoms): from 9 s (192 k-points, light settings) to 17 s (525 k-points) on 4 vCPUs (AMD EPYC), summing to 47 s.", "r²SCAN relaxation, 2 runs (7 atoms): 11 s (240 k-points, 6 steps) and 21 s (525 k-points, 8 steps) on 16 vCPUs (AMD EPYC).", "r²SCAN single point with band energies (7 atoms, 288 k-points, bands at 378 k-points): 11 s on 16 vCPUs (AMD EPYC).", "Together these used 15 vCPU-minutes."]}}